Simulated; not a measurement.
{"fragment": "Al(N(CH3)2)2Cl", "formula": "AlC4H12N2Cl", "face": "Ni₂Al₃(10-11)", "about": "Part of a network of reactions for the thermal atomic layer deposition of Ni2Al3 on itself. The slab was cut from the crystal at rev-vdW-DF2's lattice (a = 4.023, c = 4.895 Å), and is 8.5 Å thick, with its lowest 56% of atoms held and Al outermost. In rev-vdW-DF2 it had the lowest surface energy of 27 endings of 9 low-index faces that aren't polar, each in its smallest cell, at chemical potentials midway between those of the film's equilibria with its two neighbouring solids. In rev-vdW-DF2's tests of this slab with Cl, CO and an adatom, a finer k-mesh than the energies' moved an energy of adsorption by up to 0.01 eV (0.9%), a wider cell (where the site was the same) by 0.01 eV (0.9%), and more held layers by 0.04 eV (2.9%), where the percentages are of those energies' mean size.", "method": "Plane-wave PAW DFT. rev-vdW-DF2 made the structures and vibrations, from starts that learned potentials proposed, and r²SCAN+rVV10, optB88-vdW and RPBE are single points on those structures. optB88-vdW is close kin to rev-vdW-DF2, so their agreement shows little, and RPBE has no dispersion, so it binds large fragments too weakly. A star marks what is adsorbed. Each fragment is alone in its cell on a clean face, where a film that grows is crowded and rough. Energies are electronic, with no zero-point energy unless they say so. The slab is Al60Ni30, with its lowest 50 atoms held, in a cell of 1.21 nm² by 25 Å, with a dipole correction. Its k-mesh is 2×2 shifted for structures and 3×3 for energies, which are extrapolated from a Gaussian smearing of 0.2 eV. Each energy had a search for lower electronic states. rev-vdW-DF2's also tested for a magnet, and the other methods have spin only where it found one. Free molecules and solids were relaxed in rev-vdW-DF2 too, in cells and meshes of their own, and each method has one cutoff for them and the slab. Atoms count as bonded within 1.22 times the sum of their covalent radii plus 0.1 Å, and hollows of different stacking aren't told apart. Wavenumbers are with the slab held still, so by the reduced mass the stretch of a bond to one of its atoms is too low, by up to about half where that atom is much the lighter.", "search": "The learned potential PET-MAD relaxed 112 starts, which were made by docking it at random sites. It then tried 96 changes to the lowest. Another learned potential relaxed 144 more starts. DFT relaxed 5 of the proposed structures.", "known_errors": ["Against 9 binding energies of H, O and small molecules on Ru, Rh and Ir, derived from measurements, the mean absolute error was 0.33 eV (29% of the mean size) in rev-vdW-DF2, 0.49 (43%) in r²SCAN+rVV10, 0.33 (29%) in optB88-vdW and 0.29 (25%) in RPBE. In rev-vdW-DF2, all of them were too strong. RPBE's error is mostly that of NH₃ and two alkanes, which it binds too weakly or not at all. In rev-vdW-DF2, 7 differences between them of over 0.2 eV (0.61 on average) were 25% off, and 100% had the right sign. So rev-vdW-DF2 missed our pass mark (0.2 eV and 25%, with differences under 50% off and 85% right in sign). Trends between faces are barely tested. No measured case had a halogen, a precursor or a large ligand, or was on Mo or a compound.", "In all 26 whole reactions that were checked against tabulated enthalpies (of metal halides, carbonyls and RuO₄), all four methods put the way from the gaseous precursor to the film too far uphill, by a mean 1.6 to 1.9 eV a molecule (47% to 57% of the mean size). Their spread doesn't show this error, and how it's shared among the steps is unknown.", "A random 75 early fragments were searched again, about three times as hard and from another seed. In rev-vdW-DF2 that found a state over 0.1 eV lower (3% of a mean formation energy) in 6 of them, by at most 0.8 eV. The larger ones among them had had about 50 to 65 starts on PET-MAD, where later ones have 112."], "first_starts_that_became_something_else_on_PET-MAD": {"Al(N(CH3)2)2* + Cl*": 4}, "adsorption_energy_eV": {"reaction": "Al(N(CH3)2)2Cl(g) → Al(N(CH3)2)2Cl*", "rev-vdW-DF2": -3.38, "r²SCAN+rVV10": -3.58, "optB88-vdW": -3.48, "RPBE": -1.9, "range": "1.68 eV, 54% of their mean size (0.20 eV without RPBE)", "signs": "agree"}, "formation_energy_eV": {"reaction": "Al(solid) + 4 CH4(g) + 2 NH3(g) + HCl(g) → Al(N(CH3)2)2Cl* + 5.5 H2(g)", "rev-vdW-DF2": -1.2, "r²SCAN+rVV10": -0.94, "optB88-vdW": -1.62, "RPBE": 1.3, "range": "2.92 eV, 231% of their mean size (0.68 eV without RPBE)", "signs": "differ, but only by RPBE's"}, "desorption": {"about": "Whole, by detailed balance with an ideal gas, assuming that every collision sticks with no barrier, on 15 sites a nm². It may react sooner. The adsorbate's atoms vibrate harmonically on a rigid slab, with imaginary modes and those under 50 cm⁻¹ raised to that, which understates the entropy of what is loosely bound.", "°C": [200, 300, 400], "rev-vdW-DF2_zero_point_change_on_adsorbing_eV": 0.05, "free_energy_of_adsorption_at_10_Pa_eV": {"rev-vdW-DF2": [-1.78, -1.46, -1.14], "r²SCAN+rVV10": [-1.97, -1.65, -1.33], "optB88-vdW": [-1.88, -1.56, -1.24], "RPBE": [-0.3, 0.03, 0.35]}, "log10_rate_constant_per_s": {"rev-vdW-DF2": [-15.1, -9.0, -4.8], "r²SCAN+rVV10": [-17.2, -10.7, -6.2], "optB88-vdW": [-16.2, -9.9, -5.5], "RPBE": [0.6, 4.0, 6.3], "range": [17.8, 14.7, 12.5], "range_without_RPBE": [2.1, 1.7, 1.4]}}, "in_rev-vdW-DF2": {"bonded": "Al to 3 Al; N to 1 Al (×2)", "bonds_to_the_slab_Å": {"Al1–Al(s)": [2.54, 3.12, 3.12], "N6–Al(s)": [2.03], "N15–Al(s)": [2.03]}, "own_bonds_Å": {"Al1–N6": 2.0, "C2–N6": 1.49, "N6–C7": 1.48, "Al1–N15": 2.0, "C11–N15": 1.48, "N15–C16": 1.49, "Al1–Cl20": 2.18}, "bader_charge_e": "not given, as its basins were doubtful", "work_function_eV": {"clean": 3.87, "with_it": 3.91}, "largest_move_of_a_slab_atom_Å": 0.4, "wavenumbers_cm-1": "56 72 77 99 140 153 179 184 210 217 220 238 245 263 279 286 312 347 354 445 469 475 503 506 872 875 1003 1004 1074 1076 1078 1083 1137 1139 1194 1195 1377 1379 1404 1408 1411 1424 1428 1433 1433 1443 1445 1451 2887 2887 2898 2900 2954 2955 2956 2958 2987 2987 3003 3015", "poses_and_their_eV_above_it_on_the_structures_mesh": [["Al to 3 Al; N to 1 Al (×2)", 0.0], ["Al to 3 Al; N to 1 Al (×2)", 0.21], ["Al to 4 Al; N to 1 Al (×2)", 0.62], ["Al to 4 Al and 1 Ni; N to 1 Al (×2); Cl to 1 Al", 0.7]], "structure_Å": "Al1 0.00 0.00 2.39; C2 2.32 -1.54 2.83; H3 2.77 -0.63 2.40; H4 2.97 -2.40 2.60; H5 2.27 -1.40 3.92; N6 0.96 -1.75 2.27; C7 0.35 -2.86 3.05; H8 -0.62 -3.15 2.62; H9 0.22 -2.56 4.10; H10 0.99 -3.76 3.01; C11 -2.69 -1.05 3.05; H12 -2.36 -1.02 4.10; H13 -3.78 -0.91 3.01; H14 -2.47 -2.04 2.62; N15 -2.00 0.01 2.27; C16 -2.45 1.31 2.83; H17 -1.87 2.14 2.40; H18 -2.31 1.33 3.93; H19 -3.52 1.47 2.60; Cl20 0.35 0.59 4.45; Al(s) -2.28 -0.04 0.26; Al(s) 1.05 -2.03 0.26; Al(s) 0.57 0.96 0.11"}, "run_times": ["a search for a fragment's poses with the learned potential PET-MAD (110 atoms): 804 s on 16 vCPUs (AMD EPYC).", "relaxations with a learned potential, and not DFT (110 atoms): 29 s on one shared H100.", "rev-vdW-DF2 relaxation of a slab, 6 runs (90 to 110 atoms): 31 to 192 s each on 16 vCPUs (AMD EPYC, Intel Xeon).", "rev-vdW-DF2 single point on a slab, with a search for lower electronic states, 3 runs (90 to 110 atoms): 43 to 650 s each on 16 vCPUs (Intel Xeon).", "r²SCAN+rVV10 single point on a slab, with a search for lower electronic states, 2 runs (90 to 110 atoms): 135 to 176 s each on 16 vCPUs (AMD EPYC).", "optB88-vdW single point on a slab, with a search for lower electronic states, 2 runs (90 to 110 atoms): 32 to 44 s each on 16 vCPUs (AMD EPYC).", "RPBE single point on a slab, with a search for lower electronic states, 2 runs (90 to 110 atoms): 38 to 42 s each on 16 vCPUs (AMD EPYC).", "rev-vdW-DF2 force constants of an adsorbate by finite differences in the DFT code, 4 runs (110 atoms): 385 to 848 s each on 16 vCPUs (AMD EPYC, Intel Xeon)."]}